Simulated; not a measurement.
{"formula": "La6Ge2BiTe3", "space_group": "C2/m", "property": "plasma frequency and Fermi velocity", "method": {"name": "r²SCAN+rVV10", "program": "The DFT code and BoltzTraP2 26.3.1", "known_error": "In our tests on 28 metals, its plasma frequencies missed the measured ones by 13% in the median and were mostly too high, most of all in the magnets Fe and FeSn, at 1.7 and 2.6 times the measured."}, "notes": ["BoltzTraP2 interpolated the bands from 144 irreducible k-points. The sums over the Fermi surface are at 300 K, without spin–orbit coupling. The plasma frequency is Drude's, unscreened. All electrons are taken to have one mean free path λ, which isn't calculated. Correlations that make electrons heavier are left out."], "structure": {"cell": {"a": 19.874, "b": 4.529, "c": 9.168, "beta": 103.61}, "sites": [["La", "4i", 0.1684, 0, 0.1055], ["La", "4i", 0.1729, 0, 0.5696], ["La", "4i", 0.4907, 0, 0.7462], ["Ge", "4i", 0.3326, 0, 0.6658], ["Bi", "2a", 0, 0, 0], ["Te", "2c", 0, 0, 0.5], ["Te", "4i", 0.3367, 0, 0.1665]], "relaxed_in": "r²SCAN+rVV10", "starting_structure": "a calculated one from the Alexandria database"}, "values": {"plasma_frequency_eV": 2.55, "rms_fermi_velocity_1e5_m_per_s": 5.97, "resistivity_times_mean_free_path_1e-16_ohm_m2": 46.6, "lowest_plasma_frequency_eV": 2.2, "highest_plasma_frequency_eV": 2.82, "resistivity_times_mean_free_path_along_best_axis_1e-16_ohm_m2": 39.4, "resistivity_times_mean_free_path_along_worst_axis_1e-16_ohm_m2": 60.4}, "ground_state": {"method": "r²SCAN+rVV10", "program": "dft", "energy_above_hull_meV_per_atom": 3, "magnetic_order": "none"}, "notes_on_the_results": {"notes": ["The plasma frequency is 2.82 eV along b, 2.59 normal to the ab plane and 2.20 along a, with a root mean square of 2.55. On their own k-mesh, these sums have 0.23 states per eV and atom at the Fermi level.", "The resistivity times λ is 39.4 × 10⁻¹⁶ Ω m² along b, 44.6 at 4° from the normal to the ab plane and 60.4 at 4° from a, with a harmonic mean of 46.6."]}, "run_times": {"this_property": ["r²SCAN+rVV10 single point with band energies, 3 runs (12 atoms, 135 k-points): from 22 s (bands at 58 k-points) to 43 s (bands at 320 k-points) on 16 vCPUs (AMD EPYC), summing to 96 s.", "BoltzTraP2, band interpolation and Boltzmann transport, 2 runs (12 atoms, 3 bands): 3 s (58 irreducible k-points) and 3 s (144 irreducible k-points) on 4 vCPUs (AMD EPYC).", "Together these used 26 vCPU-minutes."]}}